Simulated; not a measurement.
{"series": "The Si vacancy on FeSi2 (α phase, with no vacancies)", "what_changes": "the face", "about": "These values are gathered from the members' own records, and the series may have further members that aren't given here. A pair of members is compared in the methods that have both. The methods disagree on it if two put it in opposite orders, each by more than any stated margin, and it's otherwise too close to tell if one is within that margin. Signs are counted likewise. A percentage is null where the mean size is within the margin. Agreement between methods doesn't show that they're right.", "quantities": [{"quantity": "its migration barrier in the easiest direction, in eV", "methods_and_checks": ["Plane-wave DFT, on the structures of each member's meta-GGA, which began from a learned potential's search. PBEsol and RPBE are single points. A migration barrier is the highest saddle of the lowest route found on which the defect advances without end, over the lowest form that has the same atoms, which needn't lie on that route. The faces are bare and relaxed, and are ideal cuts unless a note says otherwise. A plane's energy here is the mean of an ideal cut's two sides, so a single face of another plane can be lower. This method missed its lab check. The main method differed from 11 measured barriers of a metal's own adatom, on faces of Al, Cu, Ir, Rh and W, by 22% on average (9 too high), and gave no value for 1 more. Our limit for passing is 20%. Vacancies, formation energies and compounds' faces are unchecked."], "members": [{"member": "(100), in a rearranged cut"}, {"member": "(101)"}]}, {"quantity": "its activation energy in the easiest direction, with its effective formation from the bulk at the exact composition, in eV", "methods_and_checks": ["Plane-wave DFT, on the structures of each member's meta-GGA, which began from a learned potential's search. PBEsol and RPBE are single points. A migration barrier is the highest saddle of the lowest route found on which the defect advances without end, over the lowest form that has the same atoms, which needn't lie on that route. The faces are bare and relaxed, and are ideal cuts unless a note says otherwise. A plane's energy here is the mean of an ideal cut's two sides, so a single face of another plane can be lower. This method missed its lab check. The main method differed from 11 measured barriers of a metal's own adatom, on faces of Al, Cu, Ir, Rh and W, by 22% on average (9 too high), and gave no value for 1 more. Our limit for passing is 20%. Vacancies, formation energies and compounds' faces are unchecked."], "members": [{"member": "(100), in a rearranged cut"}, {"member": "(101)"}]}]}